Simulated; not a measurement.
{"formula": "MgTaCoIr", "space_group": "F-43m", "property": "Bader charges", "method": {"name": "r²SCAN, with Bader's analysis of the density", "program": "our DFT code", "known_error": "In our tests on over 100 crystals, our DFT code's and VASP's mean charges of an element differed by 0.01 e in the median, and by about 0.3 e at most, in perchlorates, where our DFT code's match a calculation with all the electrons."}, "notes": ["A Bader charge is not an oxidation state: in a salt it's usually smaller, and in an alloy it also counts how the atoms share the space.", "Our own script averages the atoms' charges, and gives any maximum of the density on a bond between two like atoms of a non-metal or metalloid to those atoms.", "Electrons between the atoms, as in an electride, count as an atom's unless the density has a maximum there.", "The values leave out spin–orbit coupling.", "The remaining notes are on the crystal's structure and ground state.", "r²SCAN can give a metal moments that are too large, or that the real one lacks, and can choose the wrong order."], "values": {"mean_charges_e": {"Mg": 1.61, "Ta": 1.28, "Co": -0.56, "Ir": -2.32}, "mean_basin_volumes_Å3": {"Mg": 4.8, "Ta": 14.0, "Co": 15.0, "Ir": 25.2}}, "structure": {"cell": {"a": 6.178}, "sites": [["Mg", "4a", 0, 0, 0], ["Ta", "4b", 0.5, 0.5, 0.5], ["Co", "4c", 0.25, 0.25, 0.25], ["Ir", "4d", 0.75, 0.75, 0.75]], "relaxed_in": "r²SCAN", "starting_structure": "a calculated one from the Alexandria database"}, "ground_state": {"method": "r²SCAN", "program": "our DFT code", "energy_above_hull_meV_per_atom": 0, "magnetic_order": "antiferromagnetic"}, "run_times": {"this_property": ["Our DFT code, r²SCAN single point with Bader charges (8 atoms, 2,048 k-points, spin-polarised): 41 s on 16 vCPUs (AMD EPYC)."]}}